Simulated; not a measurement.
{"formula": "Fe3(PO4)2·4H2O", "space_group": "P2_1/c", "property": "Bader charges", "method": {"name": "r²SCAN+U (U = 2.5 eV on Fe), with Bader's analysis of the density", "program": "our DFT code", "known_error": "In our tests on over 100 crystals, our DFT code's and VASP's mean charges of an element differed by 0.01 e in the median, and by about 0.3 e at most, in perchlorates, where our DFT code's match a calculation with all the electrons."}, "notes": ["Sites are numbered by element in the order of the structure's list, and are given only where an element's atoms differ by 0.05 e or more.", "A Bader charge is not an oxidation state: in a salt it's usually smaller, and in an alloy it also counts how the atoms share the space.", "Our own script averages the atoms' charges, and gives any maximum of the density on a bond between two like atoms of a non-metal or metalloid to those atoms.", "The remaining notes are on the crystal's structure and ground state.", "In our tests on oxides, the gap in r²SCAN with a U missed measured ones by 0.5 eV on average, and was about as often too wide as too narrow.", "r²SCAN+U can choose the wrong magnetic order, or give one to a crystal that really has none."], "structure": {"cell": {"a": 9.263, "b": 4.682, "c": 10.545, "beta": 100.67}, "sites": [["Fe", "2a", 0, 0, 0], ["Fe", "4e", 0.3302, 0.0743, 0.1719], ["H", "4e", 0.0581, 0.0677, 0.6458], ["H", "4e", 0.0906, 0.2119, 0.2626], ["H", "4e", 0.3872, 0.5627, 0.3291], ["H", "4e", 0.4444, 0.2105, 0.908], ["P", "4e", 0.2377, 0.5339, 0.9512], ["O", "4e", 0.0979, 0.1504, 0.4073], ["O", "4e", 0.1006, 0.2433, 0.17], ["O", "4e", 0.1993, 0.71, 0.5313], ["O", "4e", 0.2901, 0.6438, 0.8291], ["O", "4e", 0.3589, 0.1462, 0.533], ["O", "4e", 0.4525, 0.1071, 0.8279]], "relaxed_in": "r²SCAN+U (U = 2.5 eV on Fe)", "starting_structure": "a measured one from the Crystallography Open Database"}, "values": {"mean_charges_e": {"Fe": 1.54, "H": 0.64, "P": 3.87, "O": -1.46}, "charges_of_unlike_sites_e": {"O1": -1.54, "O2": -1.31, "O3": -1.55, "O4": -1.54, "O5": -1.54, "O6": -1.29}, "mean_basin_volumes_Å3": {"Fe": 10.1, "H": 1.5, "P": 2.8, "O": 14.7}}, "ground_state": {"method": "r²SCAN+U", "program": "our DFT code", "energy_above_hull_meV_per_atom": 0, "magnetic_order": "antiferromagnetic"}, "run_times": {"this_property": ["Our DFT code, r²SCAN+U single point with Bader charges (50 atoms, 90 k-points, spin-polarised): 2.2 min on 16 vCPUs (AMD EPYC)."]}}